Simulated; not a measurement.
{"formula": "NH4(HCl)4Cl", "space_group": "I4_1/a", "property": "relaxed structure and formation energy", "method": {"name": "r²SCAN+rVV10", "program": "dft", "known_error": "On molecular and organic crystals with hydrogen in our tests, none with a Hubbard U, it put 14 formation energies 0.1 eV per atom below their measured enthalpies, and made volumes 5% too small, on average. Its competing phases and elements may have used any of our builds. Put on one zero, their energies agreed within 0.13 meV per atom in nine of ten, but about one magnetic run in fifty ended in another state."}, "notes": ["A learned potential took the relaxation's first steps, and DFT finished it. No distortion of lower symmetry was looked for, except any that an order of spins or orbitals brings, so the crystal may be unstable against one.", "The hull is built from a list of measured and predicted phases of these elements, in the same method. Most of those were relaxed by a learned potential and then loosely by DFT, which in a few left the potential's cell as it was.", "The formation energy leaves out zero-point energy, which matters with so much hydrogen, and in our tests those of compounds rich in N–H bonds lay 0.06 to 0.19 eV per atom below their measured enthalpies.", "The cohesive energy is relative to free atoms, and not to free molecules.", "A label such as H1 counts that element's sites, in the structure's order.", "The formation energy is relative to N₂ molecules, H₂ molecules and Cl₂ molecules.", "Our list of phases has no other structure of this formula, so none was compared.", "In a crystal of molecules, the gap in r²SCAN+rVV10 was typically 35 to 45% narrower than by G₀W₀ in our tests."], "structure": {"origin_choice": 2, "cell": {"a": 7.642, "c": 16.432}, "sites": [["N", "4a", 0, 0.25, 0.125], ["H", "16f", 0.0755, 0.1702, 0.089], ["H", "16f", 0.1323, 0.4092, 0.6926], ["Cl", "4b", 0, 0.25, 0.625], ["Cl", "16f", 0.2247, 0.0185, 0.2595]], "relaxed_in": "r²SCAN+rVV10", "before_relaxation": {"source": "a guess, made by putting other elements into another crystal's structure, and relaxing or resizing it with learned potentials", "space_group": "I4_1/a", "origin_choice": 2, "cell": {"a": 7.762, "c": 16.578}, "sites": [["N", "4a", 0, 0.25, 0.125], ["H", "16f", 0.0747, 0.1719, 0.0893], ["H", "16f", 0.134, 0.4099, 0.6906], ["Cl", "4b", 0, 0.25, 0.625], ["Cl", "16f", 0.2237, 0.0194, 0.2628]]}}, "values": {"formation_energy_eV_per_atom": -0.654, "energy_above_hull_meV_per_atom": 14, "cohesive_energy_eV_per_atom": 2.8, "band_gap_eV": 6.15, "gap_is_direct": false, "least_direct_gap_eV": 6.28, "density_g_per_cm3": 1.38, "volume_Å3_per_atom": 17.14, "magnetic_order": "none", "dimensions_of_bonding": 0, "is_polar": false, "nearest_neighbours_Å": {"N–H": 1.03, "H–Cl": 1.35}, "neighbours": {"N": "4 H at 1.03 Å", "H1": "1 N at 1.03 Å, facing 1 Cl at 2.32 Å (N–H···Cl 176°)", "H2": "1 Cl at 1.35 Å, facing 1 Cl at 1.93 Å (Cl–H···Cl 179°)", "Cl1": "4 H at 1.93 Å", "Cl2": "1 H at 1.35 Å"}, "lowest_mixture_of_other_formulas": [{"formula": "NH4(HCl)3Cl", "space_group": "R3c", "share_of_atoms": 0.857, "formation_energy_eV_per_atom": -0.674, "structure_is_by_analogy": true}, {"formula": "HCl", "space_group": "Cmc2_1", "share_of_atoms": 0.143, "formation_energy_eV_per_atom": -0.632, "structure_is_from": "the Materials Project"}], "energy_above_that_mixture_meV_per_atom": 14}, "notes_on_the_results": {"notes": ["The strongest bonds, judged by their lengths, form separate NH₄ and HCl groups and single Cl atoms, and the shortest contact between those is H–Cl at 1.93 Å. Between atoms other than H it is Cl–Cl at 3.28 Å.", "The relaxed crystal is itself among the listed phases, one built by analogy with a form of NH₈F₅.", "No moments survive from a start with parallel spins.", "The band gap is indirect, from a point near k = (0.46, 0.39, 0.03) to Γ. The least direct gap lies at Γ. Here k is in the reciprocal axes of the conventional cell."]}, "run_times": {"relaxation_and_ground_state": ["The learned potential PET-MAD, first guess at the structure, which DFT may not use (28 atoms): 12 s on 4 vCPUs (Intel Xeon).", "r²SCAN+rVV10 single point (28 atoms, 3×3×3 k-mesh, spin-polarised): 11 s on 16 vCPUs (Intel Xeon).", "r²SCAN+rVV10 relaxation, 2 runs (28 atoms): 5 s (75 k-points, 2 steps) and 10 s (3×3×3 k-mesh, 7 steps) on 16 vCPUs.", "r²SCAN+rVV10 single point with band energies, 3 runs (28 atoms, 3×3×3 k-mesh): from 4 s (bands at 15 k-points) to 7 s (bands at 25 k-points) on 16 vCPUs, summing to 17 s.", "Together these used 12 vCPU-minutes."]}}